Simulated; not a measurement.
{"material": "amorphous P₀.₈Be₀.₂O₂.₂ on InAlAs₂", "family": "amorphous insulators on silicon, germanium and other cubic channels", "design": {"channel": "InAlAs2", "host": "P", "guest": "Be", "share": 0.2, "nitrogen": 0}, "what": "one cell of amorphous P₀.₈Be₀.₂O₂.₂", "formula": "Be7O77P28", "method": "Quenched from the melt with the learned potential PET-MAD, which also gave the vibrations, and relaxed with its cell in r²SCAN (our DFT code). The gap with vibrations is from one snapshot, so its difference from the gap at rest is noisy. A gap is at Γ. It passes over one filled level for every 20 anions, and up to as many empty ones that are spread over fewer than ten atoms. The optical permittivity is from r²SCAN in VASP.", "check_against_measurements": {"summary": "This method failed its check, against internal photoemission from one group on 12 channels and photoemission from seven groups on silicon. Between channels, a change in the insulator's conduction edge over the channel's valence edge was 0.68 eV off (root mean square), where 0.5 was allowed and predicting no change gives 0.70. A change of insulator was 0.69 eV off for electrons, against 0.64, and 0.87 for holes, against 0.92. Without silica, both were about twice as far off as predicting no change. Against internal photoemission, the conduction edges of insulators other than silica lay 0.5 eV too low on silicon, on average, and 0.5 eV too high on germanium. Barriers for holes were 0.7 eV too high on average, and Al₂O₃'s and HfO₂'s on silicon 0.9 to 2.3 eV too high. Nine of the alloy channels weren't compared, SiGe among them. The channel's gap, which the barrier for electrons subtracts, is unchecked, as are the density, the permittivity and the bonds.", "properties": {}}, "caveats": ["By our own rule, a cell is partly crystallised if its cations' strongest Bragg peak is over half a perfect crystal's. Glassy ones have 0.15 to 0.4 of it, and some lie between.", "The hybrid's gaps of these glasses can miss those of real films by about 2 eV either way. Silica's is 9.9 eV against a measured 8.9 (Afanas'ev and Stesmans, 2000)."], "quench_ps": 14.1, "partly_crystallised": false, "density_g_cm3": 2.119, "optical_permittivity_zz": 2.082, "gap_ev": {"r2scan": 5.241, "hse06": 6.394, "dielectric_dependent_pbe0": 9.679, "dielectric_dependent_pbe0_with_vibrations": 9.5}, "cations": {"Be": {"anions_around": 3.857, "median_bond_angstrom": 1.63}, "P": {"anions_around": 4.071, "median_bond_angstrom": 1.572}}, "largest_force_left_ev_angstrom": 0.063, "structure_from_learned_potential": {"lattice_angstrom": [[12.468, 0.0, 0.0], [0.0, 12.468, 0.0], [0.0, 0.0, 12.468]], "sites_fractional": [["O", 0.3998, 0.7192, 0.8822], ["Be", 0.7458, 0.3555, 0.7429], ["O", 0.5135, 0.3731, 0.984], ["P", 0.9814, 0.5415, 0.8745], ["O", 0.0115, 0.634, 0.9428], ["O", 0.4715, 0.003, 0.5653], ["O", 0.7753, 0.4825, 0.6984], ["P", 0.5312, 0.2538, 0.0268], ["O", 0.9123, 0.1068, 0.8], ["O", 0.7643, 0.9597, 0.4943], ["P", 0.2707, 0.6018, 0.3238], ["O", 0.6436, 0.6873, 0.187], ["O", 0.1038, 0.1468, 0.1551], ["O", 0.2406, 0.3087, 0.1635], ["O", 0.2427, 0.4595, 0.5741], ["O", 0.554, 0.4046, 0.5779], ["O", 0.6514, 0.321, 0.4495], ["O", 0.6072, 0.7472, 0.86], ["O", 0.5426, 0.1958, 0.5724], ["P", 0.4373, 0.1148, 0.8595], ["O", 0.9183, 0.9438, 0.3621], ["O", 0.6765, 0.8608, 0.2974], ["O", 0.3491, 0.2171, 0.8386], ["P", 0.6151, 0.2911, 0.5687], ["O", 0.9243, 0.2158, 0.6272], ["P", 0.8755, 0.6527, 0.2386], ["O", 0.1081, 0.7333, 0.0926], ["O", 0.1525, 0.8289, 0.2705], ["O", 0.1514, 0.2388, 0.333], ["O", 0.5281, 0.1841, 0.9236], ["O", 0.9657, 0.5704, 0.748], ["P", 0.1828, 0.2029, 0.2173], ["P", 0.6087, 0.4474, 0.4617], ["P", 0.3585, 0.2617, 0.1852], ["O", 0.7894, 0.6925, 0.3245], ["O", 0.9872, 0.7133, 0.2579], ["P", 0.2234, 0.9286, 0.711], ["P", 0.1077, 0.7375, 0.2148], ["O", 0.5809, 0.6937, 0.3717], ["Be", 0.1051, 0.352, 0.8232], ["Be", 0.1133, 0.6952, 0.978], ["O", 0.5182, 0.4665, 0.3837], ["O", 0.0758, 0.1456, 0.4832], ["O", 0.8883, 0.5374, 0.2297], ["O", 0.3529, 0.6876, 0.3335], ["O", 0.4102, 0.2337, 0.076], ["Be", 0.4102, 0.4155, 0.3504], ["O", 0.6178, 0.9485, 0.9071], ["O", 0.6161, 0.2386, 0.1031], ["P", 0.3364, 0.3236, 0.7811], ["Be", 0.5145, 0.6653, 0.841], ["O", 0.2341, 0.0431, 0.73], ["O", 0.1783, 0.6261, 0.2412], ["O", 0.3648, 0.3439, 0.4561], ["P", 0.4868, 0.8873, 0.5434], ["P", 0.7161, 0.693, 0.0845], ["O", 0.7851, 0.8367, 0.8665], ["P", 0.1024, 0.2729, 0.4452], ["P", 0.5408, 0.4301, 0.8725], ["O", 0.8531, 0.5287, 0.882], ["P", 0.1421, 0.5024, 0.4959], ["O", 0.4511, 0.8415, 0.4404], ["O", 0.1997, 0.5943, 0.4335], ["O", 0.8637, 0.1354, 0.4336], ["O", 0.0489, 0.4439, 0.8876], ["O", 0.6125, 0.8567, 0.5623], ["O", 0.9547, 0.8067, 0.7569], ["O", 0.8521, 0.3058, 0.7904], ["O", 0.4849, 0.0968, 0.7525], ["O", 0.2311, 0.3735, 0.8076], ["P", 0.9304, 0.216, 0.7624], ["P", 0.8771, 0.0043, 0.4514], ["O", 0.051, 0.5339, 0.5596], ["O", 0.7927, 0.6782, 0.7418], ["O", 0.1808, 0.8655, 0.6234], ["O", 0.3056, 0.6858, 0.7074], ["O", 0.1959, 0.2692, 0.5367], ["P", 0.2959, 0.7357, 0.8268], ["O", 0.6618, 0.0302, 0.6556], ["P", 0.9553, 0.1629, 0.5214], ["Be", 0.457, 0.7149, 0.4083], ["O", 0.6896, 0.8075, 0.0352], ["P", 0.667, 0.7444, 0.3029], ["O", 0.3153, 0.4914, 0.3045], ["P", 0.2932, 0.3478, 0.5492], ["O", 0.4141, 0.6532, 0.5299], ["O", 0.3046, 0.1553, 0.234], ["O", 0.5026, 0.644, 0.7124], ["O", 0.6927, 0.5265, 0.4748], ["P", 0.4193, 0.6924, 0.6421], ["O", 0.6365, 0.3805, 0.8233], ["O", 0.8341, 0.7129, 0.1314], ["P", 0.7037, 0.9344, 0.6002], ["O", 0.4336, 0.8215, 0.6406], ["O", 0.1308, 0.4042, 0.4172], ["O", 0.4334, 0.3977, 0.8012], ["O", 0.346, 0.3056, 0.6548], ["O", 0.1983, 0.6953, 0.8843], ["O", 0.0466, 0.2602, 0.7766], ["O", 0.9815, 0.2933, 0.4642], ["Be", 0.5399, 0.0866, 0.6388], ["O", 0.4289, 0.3242, 0.2556], ["O", 0.7792, 0.8596, 0.6655], ["P", 0.8373, 0.5626, 0.7578], ["O", 0.9427, 0.031, 0.5568], ["O", 0.7052, 0.6023, 0.013], ["O", 0.5292, 0.5461, 0.89], ["P", 0.6597, 0.8404, 0.9149], ["O", 0.2755, 0.861, 0.8064], ["O", 0.3826, 0.0388, 0.9275], ["P", 0.8391, 0.8003, 0.7623], ["O", 0.7059, 0.2845, 0.6465]]}, "structure_after_r2scan": {"lattice_angstrom": [[11.477, 0.741, 0.512], [0.741, 11.73, 0.352], [0.512, 0.352, 12.67]], "sites_fractional": [["O", 0.3605, 0.7428, 0.8928], ["Be", 0.7618, 0.3028, 0.7397], ["O", 0.4986, 0.347, 0.966], ["P", 0.9993, 0.4584, 0.9167], ["O", 0.0408, 0.5398, 0.9858], ["O", 0.4705, 0.0492, 0.5723], ["O", 0.8414, 0.4103, 0.7213], ["P", 0.5718, 0.2306, 0.0101], ["O", 0.0192, 0.0359, 0.8057], ["O", 0.8112, 0.8995, 0.4708], ["P", 0.2362, 0.6311, 0.3445], ["O", 0.5912, 0.7499, 0.1736], ["O", 0.1467, 0.1244, 0.2002], ["O", 0.2742, 0.2996, 0.1632], ["O", 0.2232, 0.4605, 0.5814], ["O", 0.5719, 0.4213, 0.5673], ["O", 0.7107, 0.3639, 0.4369], ["O", 0.5891, 0.7543, 0.845], ["O", 0.5919, 0.2074, 0.5268], ["P", 0.4928, 0.098, 0.8356], ["O", 0.8914, 0.9791, 0.2951], ["O", 0.5972, 0.927, 0.2818], ["O", 0.3857, 0.2117, 0.8443], ["P", 0.6581, 0.3052, 0.5436], ["O", 0.9644, 0.0969, 0.6287], ["P", 0.8385, 0.678, 0.2437], ["O", 0.0658, 0.7207, 0.0903], ["O", 0.1153, 0.8633, 0.2221], ["O", 0.1591, 0.2791, 0.3345], ["O", 0.5592, 0.1352, 0.9344], ["O", 0.0195, 0.4983, 0.79], ["P", 0.2165, 0.2015, 0.2414], ["P", 0.625, 0.4874, 0.4565], ["P", 0.4035, 0.259, 0.2017], ["O", 0.7337, 0.7424, 0.3129], ["O", 0.9441, 0.7464, 0.261], ["P", 0.1656, 0.0291, 0.8081], ["P", 0.0723, 0.7574, 0.2014], ["O", 0.5174, 0.7415, 0.3608], ["Be", 0.1178, 0.2531, 0.8456], ["Be", 0.0861, 0.659, 0.9897], ["O", 0.5335, 0.4959, 0.3775], ["O", 0.1173, 0.1256, 0.4574], ["O", 0.8617, 0.5544, 0.2606], ["O", 0.2902, 0.736, 0.3598], ["O", 0.4775, 0.2004, 0.1083], ["Be", 0.4271, 0.4359, 0.353], ["O", 0.6544, 0.9584, 0.8388], ["O", 0.6873, 0.2402, 0.0411], ["P", 0.341, 0.3166, 0.7786], ["Be", 0.4864, 0.6755, 0.8412], ["O", 0.1735, 0.1249, 0.8811], ["O", 0.1504, 0.6454, 0.2544], ["O", 0.384, 0.3533, 0.458], ["P", 0.4658, 0.9297, 0.545], ["P", 0.6832, 0.7151, 0.0797], ["O", 0.8009, 0.788, 0.8359], ["P", 0.1094, 0.2703, 0.4559], ["P", 0.532, 0.4212, 0.8599], ["O", 0.8592, 0.4878, 0.9021], ["P", 0.1047, 0.5126, 0.5217], ["O", 0.3949, 0.9047, 0.4592], ["O", 0.1463, 0.6128, 0.4487], ["O", 0.8649, 0.1193, 0.449], ["O", 0.0373, 0.3338, 0.9349], ["O", 0.6031, 0.8697, 0.5202], ["O", 0.9689, 0.7771, 0.6913], ["O", 0.8391, 0.1857, 0.7853], ["O", 0.5551, 0.1396, 0.7345], ["O", 0.2138, 0.3469, 0.8045], ["P", 0.9627, 0.1474, 0.745], ["P", 0.8929, 0.988, 0.4073], ["O", 0.0043, 0.5483, 0.5935], ["O", 0.8268, 0.6202, 0.7312], ["O", 0.2213, 0.0297, 0.7001], ["O", 0.2598, 0.7656, 0.7225], ["O", 0.2124, 0.2579, 0.5367], ["P", 0.2444, 0.7779, 0.8485], ["O", 0.6975, 0.0144, 0.6132], ["P", 0.9869, 0.1134, 0.5064], ["Be", 0.3935, 0.7706, 0.4251], ["O", 0.6756, 0.8267, 0.0014], ["P", 0.602, 0.8024, 0.2886], ["O", 0.3123, 0.52, 0.3272], ["P", 0.3014, 0.3455, 0.5517], ["O", 0.3681, 0.7029, 0.5464], ["O", 0.3507, 0.1593, 0.2754], ["O", 0.4622, 0.6546, 0.7196], ["O", 0.6849, 0.5837, 0.4778], ["P", 0.3839, 0.7363, 0.655], ["O", 0.6381, 0.3576, 0.8059], ["O", 0.8071, 0.7218, 0.1251], ["P", 0.7154, 0.9023, 0.5648], ["O", 0.4329, 0.8575, 0.6502], ["O", 0.093, 0.4135, 0.4489], ["O", 0.4172, 0.4142, 0.7936], ["O", 0.3634, 0.2988, 0.6531], ["O", 0.1499, 0.7052, 0.8888], ["O", 0.044, 0.2386, 0.7426], ["O", 0.9787, 0.2634, 0.5004], ["Be", 0.5766, 0.1066, 0.6147], ["O", 0.4586, 0.3442, 0.2535], ["O", 0.7533, 0.7979, 0.6427], ["P", 0.8829, 0.5023, 0.7743], ["O", 0.0037, 0.9735, 0.4754], ["O", 0.6704, 0.6092, 0.032], ["O", 0.5245, 0.5424, 0.8855], ["P", 0.6649, 0.8379, 0.8767], ["O", 0.1935, 0.9064, 0.8706], ["O", 0.4262, 0.0013, 0.8584], ["P", 0.8512, 0.7524, 0.7235], ["O", 0.7454, 0.2748, 0.6235]]}, "run_times": ["r²SCAN and HSE06 on the channel's crystal in our DFT code (8 atoms): 322 s on 16 vCPUs (Intel Xeon).", "melt, quench and vibrations of the glass with PET-MAD, 6 runs (112 atoms): 1,100 to 1,653 s each on 4 vCPUs (Intel Xeon).", "r²SCAN relaxation of the glass in our DFT code, 6 runs (112 atoms): 494 to 1,144 s each on 16 vCPUs (AMD EPYC, Intel Xeon).", "levels of the glass in our DFT code, once with HSE06 and twice with dielectric-dependent PBE0, 6 runs (112 atoms): 180 to 362 s each on 16 vCPUs (AMD EPYC, Intel Xeon).", "melt and quench of the insulator on the channel with PET-MAD, 10 runs (260 atoms): 673 to 1,582 s each on 16 vCPUs (AMD EPYC, Intel Xeon).", "r²SCAN relaxation of the stack in our DFT code, 10 runs (260 atoms): 353 to 627 s each on 16 vCPUs (AMD EPYC, Intel Xeon)."]}